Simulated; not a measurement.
{"formula": "NiC4O4·4H2O", "space_group": "C2/c", "property": "infrared spectrum", "method": {"name": "r²SCAN+U+rVV10 (U = 2.4 eV on Ni), from the harmonic vibrations at Γ and the Born charges, with those charges from Berry phases, and with the electronic permittivity in HSE06", "program": "dft", "known_error": "In our tests of r²SCAN on 200 measured infrared and Raman lines of 41 crystals, half of the frequencies were within 1.6% and nine in ten within 7%, soft ones worst, but no intensity was compared with a measurement; none of those tests was on a magnet."}, "notes": ["In our tests HSE06's electronic permittivity was 5% below the measured one in MnO, and 7 to 25% below PBEsol+U's in four oxides.", "By symmetry, the optical modes are 30Ag + 30Bg, seen in Raman spectra alone; and 32Au + 31Bu, seen in infrared spectra alone.", "Only a few kinds of bond are examined in naming a mode's motion, so it may also stretch others.", "The lines are at their harmonic, transverse frequencies. Stability away from Γ wasn't calculated. Intensities are areas, averaged over directions and for a mole of the formula as it's written. A relative one has the largest as 100, and is null where symmetry forbids the line. Brackets give the direction of the field that is absorbed. Only the main shares of the kinetic energy are given.", "Harmonic stretches of bonds to H lie several per cent above the real ones.", "The remaining notes are on the crystal's structure and ground state.", "In our tests on oxides of divalent Mn or Ni, the gap in r²SCAN with a U was mostly too narrow, by up to 1.8 eV.", "r²SCAN+U+rVV10 can choose the wrong magnetic order, or give one to a crystal that really has none."], "caution": "Some of these results are doubtful; see the notes after them.", "values": {"infrared_active_lines": 63, "strongest_line_cm-1": 3474, "its_intensity_km_per_mol": 3360, "total_intensity_km_per_mol": 20752, "highest_polar_longitudinal_frequency_cm-1": 3687, "lines": [{"frequency_cm-1": 62, "symmetry": "Au (∥ b)", "relative_intensity": 0, "raman_active": false, "kinetic_energy": "O 52%, Ni 30%, C 16%"}, {"frequency_cm-1": 71, "symmetry": "Bu (⊥ b)", "relative_intensity": 0, "raman_active": false, "kinetic_energy": "O 57%, Ni 22%"}, {"frequency_cm-1": 80, "symmetry": "Ag", "relative_intensity": null, "raman_active": true, "kinetic_energy": "O 83%", "motion": "turns C₄O₄ groups"}, {"frequency_cm-1": 93, "symmetry": "Bu (⊥ b)", "relative_intensity": 0, "raman_active": false, "kinetic_energy": "O 50%, C 33%", "motion": "shifts C₄O₄ groups"}, {"frequency_cm-1": 99, "symmetry": "Bg", "relative_intensity": null, "raman_active": true, "kinetic_energy": "O 88%", "motion": "shifts H₂O groups"}, {"frequency_cm-1": 102, "symmetry": "Au (∥ b)", "relative_intensity": 0, "raman_active": false, "kinetic_energy": "O 46%, Ni 36%"}, {"frequency_cm-1": 108, "symmetry": "Ag", "relative_intensity": null, "raman_active": true, "kinetic_energy": "O 93%", "motion": "shifts H₂O groups"}, {"frequency_cm-1": 114, "symmetry": "Bu (⊥ b)", "relative_intensity": 0, "raman_active": false, "kinetic_energy": "O 66%, C 16%"}, {"frequency_cm-1": 118, "symmetry": "Bg", "relative_intensity": null, "raman_active": true, "kinetic_energy": "O 88%", "motion": "turns C₄O₄ groups"}, {"frequency_cm-1": 123, "symmetry": "Ag", "relative_intensity": null, "raman_active": true, "kinetic_energy": "O 88%", "motion": "turns C₄O₄ groups"}, {"frequency_cm-1": 135, "symmetry": "Au (∥ b)", "relative_intensity": 0, "raman_active": false, "kinetic_energy": "O 62%, C 17%, Ni 17%"}, {"frequency_cm-1": 139, "symmetry": "Bg", "relative_intensity": null, "raman_active": true, "kinetic_energy": "O 86%", "motion": "turns C₄O₄ groups"}, {"frequency_cm-1": 157, "symmetry": "Au (∥ b)", "relative_intensity": 0, "raman_active": false, "kinetic_energy": "O 60%, C 34%", "motion": "shifts C₄O₄ groups"}, {"frequency_cm-1": 158, "symmetry": "Bu (⊥ b)", "relative_intensity": 0, "raman_active": false, "kinetic_energy": "O 83%", "motion": "bends C₄O₄ groups"}, {"frequency_cm-1": 168, "symmetry": "Bg", "relative_intensity": null, "raman_active": true, "kinetic_energy": "O 89%"}, {"frequency_cm-1": 169, "symmetry": "Au (∥ b)", "relative_intensity": 0, "raman_active": false, "kinetic_energy": "O 63%, Ni 29%"}, {"frequency_cm-1": 169, "symmetry": "Bu (⊥ b)", "relative_intensity": 0, "raman_active": false, "kinetic_energy": "O 49%, Ni 25%, C 19%"}, {"frequency_cm-1": 173, "symmetry": "Bu (⊥ b)", "relative_intensity": 0, "raman_active": false, "kinetic_energy": "O 47%, Ni 26%, C 15%"}, {"frequency_cm-1": 176, "symmetry": "Bg", "relative_intensity": null, "raman_active": true, "kinetic_energy": "O 87%", "motion": "shifts H₂O groups"}, {"frequency_cm-1": 188, "symmetry": "Ag", "relative_intensity": null, "raman_active": true, "kinetic_energy": "O 86%", "motion": "turns C₄O₄ groups"}, {"frequency_cm-1": 200, "symmetry": "Ag", "relative_intensity": null, "raman_active": true, "kinetic_energy": "O 92%", "motion": "shifts H₂O groups"}, {"frequency_cm-1": 205, "symmetry": "Au (∥ b)", "relative_intensity": 0, "raman_active": false, "kinetic_energy": "O 80%"}, {"frequency_cm-1": 206, "symmetry": "Bu (⊥ b)", "relative_intensity": 0, "raman_active": false, "kinetic_energy": "O 55%, Ni 28%"}, {"frequency_cm-1": 218, "symmetry": "Au (∥ b)", "relative_intensity": 0, "raman_active": false, "kinetic_energy": "O 74%", "motion": "shifts H₂O groups"}, {"frequency_cm-1": 222, "symmetry": "Bg", "relative_intensity": null, "raman_active": true, "kinetic_energy": "O 87%", "motion": "shifts H₂O groups"}, {"frequency_cm-1": 234, "symmetry": "Bu (⊥ b)", "relative_intensity": 2, "raman_active": false, "kinetic_energy": "O 63%, C 18%, Ni 17%", "motion": "bends C₄O₄ groups"}, {"frequency_cm-1": 236, "symmetry": "Ag", "relative_intensity": null, "raman_active": true, "kinetic_energy": "O 88%", "motion": "shifts H₂O groups"}, {"frequency_cm-1": 241, "symmetry": "Au (∥ b)", "relative_intensity": 2, "raman_active": false, "kinetic_energy": "Ni 53%, O 39%"}, {"frequency_cm-1": 245, "symmetry": "Bg", "relative_intensity": null, "raman_active": true, "kinetic_energy": "O 86%", "motion": "shifts H₂O groups"}, {"frequency_cm-1": 254, "symmetry": "Au (∥ b)", "relative_intensity": 0, "raman_active": false, "kinetic_energy": "O 72%", "motion": "shifts H₂O groups"}, {"frequency_cm-1": 255, "symmetry": "Bu (⊥ b)", "relative_intensity": 0, "raman_active": false, "kinetic_energy": "O 74%", "motion": "shifts H₂O groups"}, {"frequency_cm-1": 266, "symmetry": "Au (∥ b)", "relative_intensity": 6, "raman_active": false, "kinetic_energy": "O 68%, C 18%", "motion": "shifts H₂O groups"}, {"frequency_cm-1": 267, "symmetry": "Ag", "relative_intensity": null, "raman_active": true, "kinetic_energy": "O 85%", "motion": "shifts H₂O groups"}, {"frequency_cm-1": 271, "symmetry": "Bu (⊥ b)", "relative_intensity": 0, "raman_active": false, "kinetic_energy": "O 54%, Ni 31%"}, {"frequency_cm-1": 296, "symmetry": "Au (∥ b)", "relative_intensity": 0, "raman_active": false, "kinetic_energy": "C 51%, O 47%", "motion": "bends C₄O₄ groups"}, {"frequency_cm-1": 314, "symmetry": "Bg", "relative_intensity": null, "raman_active": true, "kinetic_energy": "O 78%, H 20%", "motion": "shifts H₂O groups"}, {"frequency_cm-1": 319, "symmetry": "Ag", "relative_intensity": null, "raman_active": true, "kinetic_energy": "O 89%", "motion": "shifts H₂O groups"}, {"frequency_cm-1": 340, "symmetry": "Bu (⊥ b)", "relative_intensity": 5, "raman_active": false, "kinetic_energy": "O 61%, Ni 16%", "motion": "stretches Ni–O"}, {"frequency_cm-1": 347, "symmetry": "Au (∥ b)", "relative_intensity": 0, "raman_active": false, "kinetic_energy": "O 70%, Ni 16%", "motion": "stretches Ni–O"}, {"frequency_cm-1": 360, "symmetry": "Ag", "relative_intensity": null, "raman_active": true, "kinetic_energy": "O 92%", "motion": "shifts H₂O groups"}, {"frequency_cm-1": 379, "symmetry": "Bg", "relative_intensity": null, "raman_active": true, "kinetic_energy": "O 85%", "motion": "bends C₄O₄ groups"}, {"frequency_cm-1": 384, "symmetry": "Bu (⊥ b)", "relative_intensity": 2, "raman_active": false, "kinetic_energy": "O 71%, Ni 16%", "motion": "stretches Ni–O"}, {"frequency_cm-1": 392, "symmetry": "Bg", "relative_intensity": null, "raman_active": true, "kinetic_energy": "O 71%, H 29%", "motion": "shifts H₂O groups"}, {"frequency_cm-1": 410, "symmetry": "Au (∥ b)", "relative_intensity": 0, "raman_active": false, "kinetic_energy": "O 68%, Ni 24%", "motion": "stretches Ni–O"}, {"frequency_cm-1": 419, "symmetry": "Au (∥ b)", "relative_intensity": 2, "raman_active": false, "kinetic_energy": "O 74%", "motion": "stretches Ni–O"}, {"frequency_cm-1": 422, "symmetry": "Bu (⊥ b)", "relative_intensity": 2, "raman_active": false, "kinetic_energy": "O 52%, H 33%", "motion": "stretches Ni–O"}, {"frequency_cm-1": 422, "symmetry": "Bg", "relative_intensity": null, "raman_active": true, "kinetic_energy": "H 57%, O 43%", "motion": "turns H₂O groups"}, {"frequency_cm-1": 425, "symmetry": "Bu (⊥ b)", "relative_intensity": 2, "raman_active": false, "kinetic_energy": "O 46%, H 41%"}, {"frequency_cm-1": 426, "symmetry": "Ag", "relative_intensity": null, "raman_active": true, "kinetic_energy": "O 87%", "motion": "shifts H₂O groups"}, {"frequency_cm-1": 446, "symmetry": "Bu (⊥ b)", "relative_intensity": 2, "raman_active": false, "kinetic_energy": "O 75%", "motion": "stretches Ni–O"}, {"frequency_cm-1": 459, "symmetry": "Au (∥ b)", "relative_intensity": 0, "raman_active": false, "kinetic_energy": "O 79%", "motion": "bends C₄O₄ groups"}, {"frequency_cm-1": 502, "symmetry": "Au (∥ b)", "relative_intensity": 1, "raman_active": false, "kinetic_energy": "H 91%", "motion": "turns H₂O groups"}, {"frequency_cm-1": 509, "symmetry": "Ag", "relative_intensity": null, "raman_active": true, "kinetic_energy": "H 90%", "motion": "turns H₂O groups"}, {"frequency_cm-1": 546, "symmetry": "Bu (⊥ b)", "relative_intensity": 15, "raman_active": false, "kinetic_energy": "H 93%", "motion": "turns H₂O groups"}, {"frequency_cm-1": 565, "symmetry": "Bg", "relative_intensity": null, "raman_active": true, "kinetic_energy": "H 93%", "motion": "turns H₂O groups"}, {"frequency_cm-1": 585, "symmetry": "Ag", "relative_intensity": null, "raman_active": true, "kinetic_energy": "H 82%", "motion": "turns H₂O groups"}, {"frequency_cm-1": 614, "symmetry": "Au (∥ b)", "relative_intensity": 0, "raman_active": false, "kinetic_energy": "H 93%", "motion": "turns H₂O groups"}, {"frequency_cm-1": 623, "symmetry": "Bg", "relative_intensity": null, "raman_active": true, "kinetic_energy": "H 81%", "motion": "turns H₂O groups"}, {"frequency_cm-1": 627, "symmetry": "Bu (⊥ b)", "relative_intensity": 4, "raman_active": false, "kinetic_energy": "H 88%", "motion": "turns H₂O groups"}, {"frequency_cm-1": 635, "symmetry": "Bg", "relative_intensity": null, "raman_active": true, "kinetic_energy": "C 86%", "motion": "bends C₄O₄ groups"}, {"frequency_cm-1": 644, "symmetry": "Ag", "relative_intensity": null, "raman_active": true, "kinetic_energy": "C 84%", "motion": "bends C₄O₄ groups"}, {"frequency_cm-1": 656, "symmetry": "Bg", "relative_intensity": null, "raman_active": true, "kinetic_energy": "O 67%, C 26%", "motion": "bends C₄O₄ groups"}, {"frequency_cm-1": 658, "symmetry": "Ag", "relative_intensity": null, "raman_active": true, "kinetic_energy": "O 53%, C 44%", "motion": "bends C₄O₄ groups"}, {"frequency_cm-1": 666, "symmetry": "Ag", "relative_intensity": null, "raman_active": true, "kinetic_energy": "C 58%, O 28%", "motion": "bends C₄O₄ groups"}, {"frequency_cm-1": 668, "symmetry": "Bg", "relative_intensity": null, "raman_active": true, "kinetic_energy": "C 72%, O 15%", "motion": "bends C₄O₄ groups"}, {"frequency_cm-1": 686, "symmetry": "Au (∥ b)", "relative_intensity": 17, "raman_active": false, "kinetic_energy": "H 90%", "motion": "turns H₂O groups"}, {"frequency_cm-1": 695, "symmetry": "Bu (⊥ b)", "relative_intensity": 15, "raman_active": false, "kinetic_energy": "H 88%", "motion": "turns H₂O groups"}, {"frequency_cm-1": 695, "symmetry": "Bg", "relative_intensity": null, "raman_active": true, "kinetic_energy": "H 77%, O 17%", "motion": "turns H₂O groups"}, {"frequency_cm-1": 700, "symmetry": "Ag", "relative_intensity": null, "raman_active": true, "kinetic_energy": "H 83%", "motion": "turns H₂O groups"}, {"frequency_cm-1": 738, "symmetry": "Bg", "relative_intensity": null, "raman_active": true, "kinetic_energy": "H 67%, O 26%", "motion": "turns H₂O groups"}, {"frequency_cm-1": 746, "symmetry": "Ag", "relative_intensity": null, "raman_active": true, "kinetic_energy": "O 60%, H 21%, C 18%", "motion": "stretches C–C symmetrically"}, {"frequency_cm-1": 756, "symmetry": "Bg", "relative_intensity": null, "raman_active": true, "kinetic_energy": "O 49%, H 36%"}, {"frequency_cm-1": 756, "symmetry": "Bu (⊥ b)", "relative_intensity": 0, "raman_active": false, "kinetic_energy": "H 95%", "motion": "turns H₂O groups"}, {"frequency_cm-1": 780, "symmetry": "Au (∥ b)", "relative_intensity": 0, "raman_active": false, "kinetic_energy": "H 91%", "motion": "turns H₂O groups"}, {"frequency_cm-1": 781, "symmetry": "Ag", "relative_intensity": null, "raman_active": true, "kinetic_energy": "H 84%", "motion": "turns H₂O groups"}, {"frequency_cm-1": 786, "symmetry": "Ag", "relative_intensity": null, "raman_active": true, "kinetic_energy": "H 91%", "motion": "turns H₂O groups"}, {"frequency_cm-1": 795, "symmetry": "Bu (⊥ b)", "relative_intensity": 0, "raman_active": false, "kinetic_energy": "C 95%", "motion": "bends C₄O₄ groups"}, {"frequency_cm-1": 798, "symmetry": "Au (∥ b)", "relative_intensity": 0, "raman_active": false, "kinetic_energy": "C 77%, H 20%", "motion": "bends C₄O₄ groups"}, {"frequency_cm-1": 803, "symmetry": "Au (∥ b)", "relative_intensity": 2, "raman_active": false, "kinetic_energy": "H 77%, C 18%", "motion": "turns H₂O groups"}, {"frequency_cm-1": 863, "symmetry": "Bg", "relative_intensity": null, "raman_active": true, "kinetic_energy": "C 77%, O 16%", "motion": "bends C₄O₄ groups"}, {"frequency_cm-1": 865, "symmetry": "Ag", "relative_intensity": null, "raman_active": true, "kinetic_energy": "C 78%, O 17%", "motion": "bends C₄O₄ groups"}, {"frequency_cm-1": 904, "symmetry": "Bu (⊥ b)", "relative_intensity": 24, "raman_active": false, "kinetic_energy": "H 92%", "motion": "turns H₂O groups"}, {"frequency_cm-1": 905, "symmetry": "Au (∥ b)", "relative_intensity": 2, "raman_active": false, "kinetic_energy": "H 92%", "motion": "turns H₂O groups"}, {"frequency_cm-1": 950, "symmetry": "Bg", "relative_intensity": null, "raman_active": true, "kinetic_energy": "H 86%", "motion": "turns H₂O groups"}, {"frequency_cm-1": 971, "symmetry": "Ag", "relative_intensity": null, "raman_active": true, "kinetic_energy": "H 88%", "motion": "turns H₂O groups"}, {"frequency_cm-1": 1102, "symmetry": "Au (∥ b)", "relative_intensity": 0, "raman_active": false, "kinetic_energy": "C 68%, O 31%", "motion": "stretches C–C"}, {"frequency_cm-1": 1104, "symmetry": "Bu (⊥ b)", "relative_intensity": 0, "raman_active": false, "kinetic_energy": "C 69%, O 30%", "motion": "stretches C–C"}, {"frequency_cm-1": 1121, "symmetry": "Bu (⊥ b)", "relative_intensity": 0, "raman_active": false, "kinetic_energy": "C 68%, O 31%", "motion": "stretches C–C"}, {"frequency_cm-1": 1122, "symmetry": "Au (∥ b)", "relative_intensity": 2, "raman_active": false, "kinetic_energy": "C 69%, O 29%", "motion": "stretches C–C"}, {"frequency_cm-1": 1123, "symmetry": "Ag", "relative_intensity": null, "raman_active": true, "kinetic_energy": "C 97%", "motion": "stretches C–C antisymmetrically"}, {"frequency_cm-1": 1124, "symmetry": "Bg", "relative_intensity": null, "raman_active": true, "kinetic_energy": "C 97%", "motion": "stretches C–C antisymmetrically"}, {"frequency_cm-1": 1504, "symmetry": "Au (∥ b)", "relative_intensity": 0, "raman_active": false, "kinetic_energy": "C 73%, O 25%", "motion": "stretches C–O"}, {"frequency_cm-1": 1520, "symmetry": "Bu (⊥ b)", "relative_intensity": 11, "raman_active": false, "kinetic_energy": "C 71%, O 27%", "motion": "stretches C–O"}, {"frequency_cm-1": 1535, "symmetry": "Bu (⊥ b)", "relative_intensity": 61, "raman_active": false, "kinetic_energy": "C 64%, O 23%", "motion": "stretches C–O"}, {"frequency_cm-1": 1555, "symmetry": "Au (∥ b)", "relative_intensity": 91, "raman_active": false, "kinetic_energy": "C 68%, O 26%", "motion": "stretches C–O"}, {"frequency_cm-1": 1611, "symmetry": "Ag", "relative_intensity": null, "raman_active": true, "kinetic_energy": "C 47%, H 33%, O 20%", "motion": "stretches C–O"}, {"frequency_cm-1": 1611, "symmetry": "Bg", "relative_intensity": null, "raman_active": true, "kinetic_energy": "C 68%, O 26%", "motion": "stretches C–O"}, {"frequency_cm-1": 1646, "symmetry": "Bg", "relative_intensity": null, "raman_active": true, "kinetic_energy": "H 87%", "motion": "bends H₂O groups"}, {"frequency_cm-1": 1648, "symmetry": "Bu (⊥ b)", "relative_intensity": 0, "raman_active": false, "kinetic_energy": "H 89%", "motion": "bends H₂O groups"}, {"frequency_cm-1": 1660, "symmetry": "Bg", "relative_intensity": null, "raman_active": true, "kinetic_energy": "H 93%", "motion": "bends H₂O groups"}, {"frequency_cm-1": 1662, "symmetry": "Au (∥ b)", "relative_intensity": 1, "raman_active": false, "kinetic_energy": "H 89%", "motion": "bends H₂O groups"}, {"frequency_cm-1": 1667, "symmetry": "Bu (⊥ b)", "relative_intensity": 6, "raman_active": false, "kinetic_energy": "H 84%", "motion": "bends H₂O groups"}, {"frequency_cm-1": 1670, "symmetry": "Ag", "relative_intensity": null, "raman_active": true, "kinetic_energy": "H 62%, C 25%", "motion": "bends H₂O groups"}, {"frequency_cm-1": 1674, "symmetry": "Ag", "relative_intensity": null, "raman_active": true, "kinetic_energy": "H 92%", "motion": "bends H₂O groups"}, {"frequency_cm-1": 1675, "symmetry": "Au (∥ b)", "relative_intensity": 3, "raman_active": false, "kinetic_energy": "H 91%", "motion": "bends H₂O groups"}, {"frequency_cm-1": 1804, "symmetry": "Bg", "relative_intensity": null, "raman_active": true, "kinetic_energy": "C 77%, O 23%", "motion": "stretches C–O"}, {"frequency_cm-1": 1838, "symmetry": "Ag", "relative_intensity": null, "raman_active": true, "kinetic_energy": "C 77%, O 23%", "motion": "stretches C–O"}, {"frequency_cm-1": 3261, "symmetry": "Bu (⊥ b)", "relative_intensity": 34, "raman_active": false, "kinetic_energy": "H 94%", "motion": "stretches O–H"}, {"frequency_cm-1": 3269, "symmetry": "Ag", "relative_intensity": null, "raman_active": true, "kinetic_energy": "H 94%", "motion": "stretches O–H"}, {"frequency_cm-1": 3276, "symmetry": "Bg", "relative_intensity": null, "raman_active": true, "kinetic_energy": "H 94%", "motion": "stretches O–H"}, {"frequency_cm-1": 3276, "symmetry": "Au (∥ b)", "relative_intensity": 68, "raman_active": false, "kinetic_energy": "H 94%", "motion": "stretches O–H"}, {"frequency_cm-1": 3435, "symmetry": "Bu (⊥ b)", "relative_intensity": 35, "raman_active": false, "kinetic_energy": "H 96%", "motion": "stretches O–H symmetrically"}, {"frequency_cm-1": 3439, "symmetry": "Au (∥ b)", "relative_intensity": 3, "raman_active": false, "kinetic_energy": "H 96%", "motion": "stretches O–H symmetrically"}, {"frequency_cm-1": 3452, "symmetry": "Ag", "relative_intensity": null, "raman_active": true, "kinetic_energy": "H 95%", "motion": "stretches O–H"}, {"frequency_cm-1": 3471, "symmetry": "Bg", "relative_intensity": null, "raman_active": true, "kinetic_energy": "H 96%", "motion": "stretches O–H symmetrically"}, {"frequency_cm-1": 3474, "symmetry": "Bu (⊥ b)", "relative_intensity": 65, "raman_active": false, "kinetic_energy": "H 92%", "motion": "stretches O–H antisymmetrically"}, {"frequency_cm-1": 3474, "symmetry": "Au (∥ b)", "relative_intensity": 100, "raman_active": false, "kinetic_energy": "H 92%", "motion": "stretches O–H antisymmetrically"}, {"frequency_cm-1": 3475, "symmetry": "Bg", "relative_intensity": null, "raman_active": true, "kinetic_energy": "H 92%", "motion": "stretches O–H antisymmetrically"}, {"frequency_cm-1": 3484, "symmetry": "Ag", "relative_intensity": null, "raman_active": true, "kinetic_energy": "H 93%", "motion": "stretches O–H antisymmetrically"}, {"frequency_cm-1": 3668, "symmetry": "Ag", "relative_intensity": null, "raman_active": true, "kinetic_energy": "H 94%", "motion": "stretches O–H"}, {"frequency_cm-1": 3670, "symmetry": "Au (∥ b)", "relative_intensity": 1, "raman_active": false, "kinetic_energy": "H 94%", "motion": "stretches O–H"}, {"frequency_cm-1": 3674, "symmetry": "Bu (⊥ b)", "relative_intensity": 21, "raman_active": false, "kinetic_energy": "H 94%", "motion": "stretches O–H"}, {"frequency_cm-1": 3684, "symmetry": "Bg", "relative_intensity": null, "raman_active": true, "kinetic_energy": "H 94%", "motion": "stretches O–H"}]}, "structure": {"cell": {"a": 8.693, "b": 13.301, "c": 6.556, "beta": 98.76}, "sites": [["Ni", "4c", 0.25, 0.25, 0], ["H", "8f", 0.0992, 0.2491, 0.616], ["H", "8f", 0.138, 0.1273, 0.2426], ["H", "8f", 0.1477, 0.0664, 0.0445], ["H", "8f", 0.2054, 0.1525, 0.6265], ["C", "8f", 0.0259, 0.4242, 0.9954], ["C", "8f", 0.1169, 0.4824, 0.5043], ["O", "8f", 0.0513, 0.3318, 0.9892], ["O", "8f", 0.1182, 0.133, 0.0932], ["O", "8f", 0.1888, 0.2156, 0.6962], ["O", "8f", 0.2572, 0.4598, 0.508]], "relaxed_in": "r²SCAN+U+rVV10 (U = 2.4 eV on Ni)", "starting_structure": "a measured one from the Crystallography Open Database"}, "ground_state": {"method": "r²SCAN+U+rVV10", "program": "dft", "energy_above_hull_meV_per_atom": 147, "magnetic_order": "antiferromagnetic", "kind_of_order_is_decided_in_this_method": false}, "notes_on_the_results": {"notes": ["The second strongest line, at 1555 cm⁻¹, is 91% as strong as the strongest, so a small error could make them change places.", "The Born charges, as means over directions and each element's atoms, are 2.06 for Ni, 0.63 for H, 0.79 for C and −1.28 for O. A line's dipole needn't follow from the mean Born charges, since their principal values run from 1.44 to 2.77 for Ni, from 0.24 to 1.39 for H, from −0.86 to 3.21 for C and from −3.22 to −0.44 for O.", "The remaining notes are on the crystal's structure and ground state.", "The magnetic order is undecided, since the lowest states are too close to rank with confidence."]}, "run_times": {"this_property": ["r²SCAN+U+rVV10 finite-difference Γ-point phonons with their ground state (42 atoms, 36 k-points, spin-polarised): 51 min on 16 vCPUs (Intel Xeon).", "r²SCAN+U+rVV10 single point with Berry-phase polarisation, 64 runs (42 atoms, 80 k-points, spin-polarised): 35 s to 1.7 min each on 16 vCPUs (Intel Xeon), summing to 64 min.", "HSE06 single point (42 atoms, 12 k-points, spin-polarised): 55 s on 16 vCPUs (Intel Xeon).", "HSE06 DFPT permittivity and Born charges with their ground state (42 atoms, 12 k-points, further k-points of its own for the field's response, spin-polarised): 11 min on 32 vCPUs (Intel Xeon).", "Together these used 37 vCPU-hours."]}}